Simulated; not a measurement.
{"formula": "Y6AgIn3", "space_group": "P2_1/m", "property": "plasma frequency and Fermi velocity", "method": {"name": "r²SCAN", "program": "The DFT code and BoltzTraP2 26.3.1", "known_error": "In our tests on 28 metals, its plasma frequencies missed the measured ones by 13% in the median and were mostly too high, most of all in the magnets Fe and FeSn, at 1.7 and 2.6 times the measured."}, "notes": ["BoltzTraP2 interpolated the bands from 800 irreducible k-points. The sums over the Fermi surface are at 300 K, without spin–orbit coupling. The plasma frequency is Drude's, unscreened. All electrons are taken to have one mean free path λ, which isn't calculated. Correlations that make electrons heavier are left out.", "These are the figures of the magnetic order that is given, and can change much with that order."], "caution": "The crystal's structure or ground state is in some doubt; see the notes after the results.", "values": {"plasma_frequency_eV": 1.56, "rms_fermi_velocity_1e5_m_per_s": 1.87, "resistivity_times_mean_free_path_1e-16_ohm_m2": 41.5, "lowest_plasma_frequency_eV": 1.35, "highest_plasma_frequency_eV": 1.76, "resistivity_times_mean_free_path_along_best_axis_1e-16_ohm_m2": 33.5, "resistivity_times_mean_free_path_along_worst_axis_1e-16_ohm_m2": 54.1, "spin_polarisation_of_current_percent": -2}, "structure": {"cell": {"a": 9.272, "b": 5.318, "c": 11.693, "beta": 108.59}, "sites": [["Y", "2e", 0.0358, 0.25, 0.4126], ["Y", "2e", 0.2621, 0.25, 0.0004], ["Y", "2e", 0.3634, 0.25, 0.3337], ["Y", "2e", 0.3999, 0.25, 0.6276], ["Y", "2e", 0.6512, 0.25, 0.1848], ["Y", "2e", 0.837, 0.25, 0.8307], ["Ag", "2e", 0.5475, 0.25, 0.891], ["In", "2e", 0.1218, 0.25, 0.7163], ["In", "2e", 0.7221, 0.25, 0.5313], ["In", "2e", 0.9741, 0.25, 0.1202]], "relaxed_in": "r²SCAN", "starting_structure": "a calculated one from the Alexandria database"}, "ground_state": {"method": "r²SCAN", "program": "dft", "energy_above_hull_meV_per_atom": 85, "magnetic_order": "ferromagnetic", "kind_of_order_is_decided_in_this_method": false}, "notes_on_the_results": {"notes": ["The plasma frequency is 1.76 eV along b, 1.53 at 11° from the normal to the bc plane and 1.35 at 11° from c, with a root mean square of 1.56.", "The resistivity times λ is 33.5 × 10⁻¹⁶ Ω m² along b, 41.6 at 7° from the normal to the bc plane and 54.1 at 7° from c, with a harmonic mean of 41.5.", "The mean plasma frequency is 1.09 eV for the majority spin and 1.11 eV for the minority spin, which add in squares. In these sums the two spins have 0.41 and 0.31 states per eV and atom, with root-mean-square velocities of 1.75 and 2.03 × 10⁵ m/s. With one relaxation time, the current's spin polarisation is 2%, in favour of the minority spin.", "The remaining notes are on the crystal's structure and ground state.", "The magnetic order is undecided, since the lowest states are too close to rank with confidence. DFT often gives a metal weak moments that the real one lacks, so this one's may not be real."]}, "run_times": {"this_property": ["r²SCAN single point with band energies, 8 runs (20 atoms, 192 k-points, spin-polarised): from 90 s (bands at 400 k-points) to 8.6 min (bands at 320 k-points) on 16 vCPUs, summing to 32 min.", "BoltzTraP2, band interpolation and Boltzmann transport, 4 runs (20 atoms): from 4 s (21 bands, 46 irreducible k-points) to 7 s (23 bands, 800 irreducible k-points) on 4 vCPUs (AMD EPYC), summing to 19 s.", "Together these used 8.5 vCPU-hours."]}}